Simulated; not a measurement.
{"formula": "NiRu5Ga6", "space_group": "Immm", "property": "Mössbauer parameters", "of": {"nucleus": "99Ru"}, "method": {"name": "r²SCAN", "program": "dft", "known_error": "In our tests its isomer shifts missed 11 measured ones by 0.06 mm/s on average, of a range of 1.9."}, "notes": ["The parameters are for atoms at rest. Velocities are for the γ ray of 89.4 keV. The coupling is eQVzz, for the excited level's tabulated quadrupole moment Q of +231 mb (Stone, IAEA, INDC(NDS)-0833, 2021). A site's number counts its element's sites in the structure's order.", "The isomer shift is against Ru metal, from the density at the nucleus by a straight line that is fitted to the measured shifts of 11 sites. Four of those are complex ions, which we calculated in salts of our own choice. We haven't compared this nucleus's calculated couplings with measured ones."], "structure": {"cell": {"a": 4.208, "b": 5.989, "c": 12.643}, "sites": [["Ni", "2a", 0, 0, 0], ["Ru", "2d", 0.5, 0, 0.5], ["Ru", "4i", 0, 0, 0.3308], ["Ru", "4j", 0.5, 0, 0.1574], ["Ga", "4h", 0, 0.2436, 0.5], ["Ga", "8l", 0, 0.2521, 0.1675]], "relaxed_in": "r²SCAN", "starting_structure": "a calculated one from the Alexandria database"}, "values": {"sites": {"Ru1": {"isomer_shift_mm_per_s": -0.58, "quadrupole_coupling_mm_per_s": 0.53, "Vzz_1e21_V_per_m2": 6.82, "asymmetry": 0.03, "Vzz_axis": "along b"}, "Ru2": {"isomer_shift_mm_per_s": -0.61, "quadrupole_coupling_mm_per_s": -0.06, "Vzz_1e21_V_per_m2": -0.74, "asymmetry": 0.75, "Vzz_axis": "along b"}, "Ru3": {"isomer_shift_mm_per_s": -0.6, "quadrupole_coupling_mm_per_s": -0.24, "Vzz_1e21_V_per_m2": -3.06, "asymmetry": 0.07, "Vzz_axis": "along b"}}, "mean_isomer_shift_mm_per_s": -0.6}, "ground_state": {"method": "r²SCAN", "program": "dft", "energy_above_hull_meV_per_atom": 5, "magnetic_order": "none"}, "notes_on_the_results": {"notes": ["At Ru2, a coarser mesh of k-points changes the quadrupole coupling by 0.01 mm/s.", "By Löwdin's projections, Ru1's d orbitals hold 7.58 electrons, and dxy + dx²−y² − (dxz + dyz)/2 − dz² is 0.00, with z along the axis of Vzz; Ru2's d orbitals hold 7.56 electrons, and dxy + dx²−y² − (dxz + dyz)/2 − dz² is −0.01, with z along the axis of Vzz; Ru3's d orbitals hold 7.58 electrons, and dxy + dx²−y² − (dxz + dyz)/2 − dz² is 0.00, with z along the axis of Vzz. These counts move charge from anions to cations, so they compare only between sites with like neighbours, and to about 0.03 electron. A positive imbalance makes Vzz more positive, but uneven p orbitals, which aren't counted, often outweigh it."]}, "run_times": {"this_property": ["r²SCAN single point with electric field gradients (12 atoms, 1,125 k-points): 19 s on 16 vCPUs (AMD EPYC).", "r²SCAN single point with electric field gradients (12 atoms, 540 k-points): 37 s on 4 vCPUs (AMD EPYC).", "r²SCAN single point (12 atoms, 540 k-points): 55 s on 4 vCPUs (AMD EPYC).", "Together these used 11 vCPU-minutes."]}}